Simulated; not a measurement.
{"formula": "PbCr3S5", "space_group": "C2/m", "property": "electric field gradients and quadrupole couplings", "method": {"name": "r²SCAN", "program": "dft", "known_error": "In our tests on 74 crystals, none a known magnet or with a U, 83 quadrupole couplings lay typically 10% from the measured ones, but small ones can be far off, and in four salts with nearly degenerate d orbitals Fe's Mössbauer splittings were mostly 1.6 to 3 times too large."}, "notes": ["The gradients are for atoms at rest. Vzz is the tensor's principal value of largest size. A coupling is the size of eQVzz/h, for the isotope's tabulated quadrupole moment Q (Stone, IAEA, INDC(NDS)-0833, 2021). A site's number counts its element's sites in the structure's order.", "Spin–orbit coupling is left out, which can move the gradients at and beside Pb. In our tests it moved some heavy elements' by next to nothing, and Bi's in Bi₂Se₃ by over half.", "We haven't compared a gradient at Pb with measurement, so the known error doesn't cover it.", "The gradients are those of the magnetic state, whose order, uneven filling of the orbitals or slight distortion can give a site a gradient or an asymmetry that the structure's symmetry forbids. Where it makes a site's atoms differ, the largest is given. An NQR line leaves out the hyperfine field of that order, which would split it.", "The remaining notes are on the crystal's structure and ground state.", "Without a U, r²SCAN can turn an insulating sulfide or selenide with moments into a metal, as r²SCAN did GaV₄S₈ in our tests, though most such metals had no gap in HSE06 either.", "r²SCAN can give a metal moments that are too large, or that the real one lacks, and can choose the wrong order.", "r²SCAN's large moments on Cr made several metals' volumes over 5% too large in our tests."], "values": {"sites": {"Pb": {"Vzz_1e21_V_per_m2": -63.2, "asymmetry": 0.31}, "Cr1": {"Vzz_1e21_V_per_m2": 1.25, "asymmetry": 0.32, "isotope": "53Cr", "quadrupole_coupling_size_MHz": 4.55, "highest_NQR_line_MHz": 2.31}, "Cr2": {"Vzz_1e21_V_per_m2": 3.01, "asymmetry": 0.39, "isotope": "53Cr", "quadrupole_coupling_size_MHz": 10.9, "highest_NQR_line_MHz": 5.6}, "Cr3": {"Vzz_1e21_V_per_m2": -1.24, "asymmetry": 0.11, "isotope": "53Cr", "quadrupole_coupling_size_MHz": 4.48, "highest_NQR_line_MHz": 2.25}, "Cr4": {"Vzz_1e21_V_per_m2": -2.05, "asymmetry": 0.11, "isotope": "53Cr", "quadrupole_coupling_size_MHz": 7.42, "highest_NQR_line_MHz": 3.72}, "S1": {"Vzz_1e21_V_per_m2": -3.13, "asymmetry": 0.01, "Vzz_axis": "at 66° to its shortest bond (to Cr)", "isotope": "33S", "quadrupole_coupling_size_MHz": 5.25, "highest_NQR_line_MHz": 2.63}, "S2": {"Vzz_1e21_V_per_m2": 1.65, "asymmetry": 0.62, "Vzz_axis": "along b", "isotope": "33S", "quadrupole_coupling_size_MHz": 2.76, "highest_NQR_line_MHz": 1.47}, "S3": {"Vzz_1e21_V_per_m2": 2.98, "asymmetry": 0.36, "Vzz_axis": "at 65° to its shortest bond (to Cr)", "isotope": "33S", "quadrupole_coupling_size_MHz": 5.0, "highest_NQR_line_MHz": 2.55}, "S4": {"Vzz_1e21_V_per_m2": 2.31, "asymmetry": 0.22, "Vzz_axis": "at 49° to its shortest bond (to Cr)", "isotope": "33S", "quadrupole_coupling_size_MHz": 3.88, "highest_NQR_line_MHz": 1.95}, "S5": {"Vzz_1e21_V_per_m2": 3.52, "asymmetry": 0.23, "Vzz_axis": "towards a neighbouring Cr", "isotope": "33S", "quadrupole_coupling_size_MHz": 5.91, "highest_NQR_line_MHz": 2.98}}}, "structure": {"cell": {"a": 19.611, "b": 3.477, "c": 11.964, "beta": 120.97}, "sites": [["Pb", "4i", 0.2607, 0, 0.1658], ["Cr", "2a", 0, 0, 0], ["Cr", "2c", 0, 0, 0.5], ["Cr", "4i", 0.337, 0, 0.6142], ["Cr", "4i", 0.4905, 0, 0.23], ["S", "4i", 0.0769, 0, 0.3935], ["S", "4i", 0.0867, 0, 0.9108], ["S", "4i", 0.2442, 0, 0.3818], ["S", "4i", 0.424, 0, 0.35], ["S", "4i", 0.4202, 0, 0.8511]], "relaxed_in": "r²SCAN", "starting_structure": "a guess, made by putting other elements into another crystal's structure, and relaxing or resizing it with learned potentials"}, "ground_state": {"method": "r²SCAN", "program": "dft", "energy_above_hull_meV_per_atom": 8, "magnetic_order": "ferrimagnetic"}, "notes_on_the_results": {"notes": ["By Löwdin's projections, S1's p orbital along the axis of Vzz holds 1.63 electrons, and the two across it 1.56 each on average; S3's p orbital along the axis of Vzz holds 1.49 electrons, and the two across it 1.58 each on average; S5's p orbital along the axis of Vzz holds 1.52 electrons, and the two across it 1.60 each on average. These counts move charge from anions to cations, so they compare only between sites with like neighbours, and to about 0.03 electron. In our tests an imbalance of under 0.2 electron followed the gradient poorly.", "At Pb, Cr1, Cr2, Cr3 and Cr4, a coarser mesh of k-points may change the gradient by up to a quarter, or by 0.04 × 10²¹ V/m² where it is small."]}, "run_times": {"this_property": ["r²SCAN single point with electric field gradients, 2 runs (18 atoms, spin-polarised): 1.7 min (300 k-points) and 3.5 min (540 k-points) on 16 vCPUs (Intel Xeon).", "r²SCAN single point (18 atoms, 300 k-points, spin-polarised): 2.3 min on 16 vCPUs (Intel Xeon).", "Together these used 2.0 vCPU-hours."]}}